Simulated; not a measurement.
{"formula": "Ca2Al2Sn2O9", "space_group": "Pbcn", "property": "point defect", "of": {"defect": "Li on Ca's site"}, "method": {"name": "HSE06 supercell at one k-point, with the atoms held where r²SCAN left them after a search in PBEsol, and corrected for its size", "program": "VASP 6.6.1, with our DFT code for the band gap and the permittivities, and pydefect 0.10.1 for the correction", "known_error": "Only two deep acceptors' levels were checked, which were 0.06 and 0.13 eV deeper than measured; it binds localised holes less deeply than our study in r²SCAN, by up to 2 eV in the widest gaps."}, "notes": ["Charges from +1 to −1 were calculated, in a supercell of 120 atoms whose images lie 10.5 Å apart. There, at one mean-value k-point, away from Γ, VASP relaxed eleven defect structures with PBEsol, and then, with r²SCAN, the best at each charge that the defect held. A relaxation stops, often at its first step in the second functional, once it is predicted to gain under 4 meV more in the first or 8 meV in the second, and that gain is counted. One that runs out of steps may have up to 50 meV left. The size correction (after Kumagai and Oba) uses a static permittivity of 9.0 to 9.9 by axis.", "VASP then ran HSE06 on three of the defect's structures and on the perfect cell, with the atoms held. Those are the states that were stable in r²SCAN or might become so, and the hybrid hasn't tested any other charge. The valence-band top is the perfect cell's highest level, moved by r²SCAN's step from its k-point to the true top, and the gap of 4.8 eV is HSE06's by our DFT code. These values leave out spin–orbit coupling, which hardly changes the ground state's gap.", "Only the nearest neighbours are listed, so longer bonds may be left out.", "The remaining notes are on the crystal's structure and ground state.", "The gap in r²SCAN is typically 20 to 30% too narrow, by our tests."], "caution": "Some of these results are doubtful; see the notes after them.", "values": {"host_band_gap_eV": 4.84, "stable_charges": [0, -1], "further_charges_may_be_stable": true, "transition_levels": [{"charges": "0/-1", "above_valence_band_eV": 1.08, "below_conduction_band_eV": 3.75}]}, "structure": {"cell": {"a": 8.995, "b": 5.5, "c": 14.914}, "sites": [["Ca", "8d", 0.0669, 0.1376, 0.1459], ["Al", "8d", 0.1568, 0.3093, 0.5286], ["Sn", "8d", 0.1554, 0.3661, 0.834], ["O", "4c", 0, 0.4732, 0.25], ["O", "8d", 0.0146, 0.2279, 0.9259], ["O", "8d", 0.1618, 0.3089, 0.4095], ["O", "8d", 0.1674, 0.0353, 0.7723], ["O", "8d", 0.2271, 0.4199, 0.0717]], "relaxed_in": "r²SCAN", "starting_structure": "a measured one from the Crystallography Open Database"}, "ground_state": {"method": "r²SCAN", "program": "our DFT code", "energy_above_hull_meV_per_atom": 0, "magnetic_order": "none"}, "notes_on_the_results": {"notes": ["As the Fermi level rises through the gap, the defect's charge goes from 0 to −1. (0/−1) lies 1.08 eV above the valence-band top and 3.75 eV below the conduction-band bottom. No positive state was found to be stable in the gap (but no starting structure put a second hole into the first one's distortion).", "Counting from the valence-band top, the study from r²SCAN's energies, in the same gap, has (0/−1) at 1.66 eV. That study's energy at a charge of 0 isn't plain r²SCAN's, whose self-interaction tends to spread a carrier. The trapped hole's energy is taken from its orbital, as calculated in the same structure without that carrier.", "At a charge of −1, it has 3 O at 2.09 Å, where Ca had 7 O at 2.30 to 2.61 Å (of which 4 O are now 2.71 to 3.24 Å away), and lies 0.6 Å off the site. At a charge of 0, with one unpaired electron and 78% of the atoms' spin on one O, it has 3 O at 2.03 to 2.09 Å, where Ca had 7 O at 2.30 to 2.61 Å (of which 4 O are now 2.67 to 3.29 Å away), and lies 0.8 Å off the site.", "With self-interaction taken out, the study in r²SCAN traps a hole 1.66 eV from the valence-band top, at a charge of 0. Methods can differ by half an eV or more on such a carrier, even on one structure.", "HSE06 often makes so wide a gap too narrow, by a few tenths of an eV or, in the widest, by over 2 eV, so levels may lie further from one edge or both than is given, and one just inside the true gap may be missed."]}, "run_times": {"this_property": ["Our DFT code, HSE06 single point with band energies (60 atoms, 8 k-points, bands at 1 k-point): 2.9 min on 32 vCPUs (Intel Xeon).", "Our DFT code, r²SCAN single point with band energies (60 atoms, 30 k-points, bands at 4 k-points): 17 s on 16 vCPUs (Intel Xeon).", "Our DFT code, r²SCAN DFPT Γ-point phonons, permittivity and Born charges with their ground state (60 atoms, 12 k-points, further k-points of its own for the field's response): 10 s on one H100 GPU.", "pydefect, finite-size charge corrections, 26 runs: 2 to 5 s each on 4 vCPUs (AMD EPYC), summing to 78 s.", "Its runs, timed or not, include those on the perfect crystal, and the semilocal search for the defect's structures."]}}